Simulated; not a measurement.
{"formula": "ZnFeGeO4", "space_group": "P4_122", "property": "orbital make-up of the electronic states", "method": {"name": "r²SCAN+U (U = 2.5 eV on Fe), with Löwdin's projections of the states", "program": "our DFT code", "known_error": "In our tests on eleven compounds of Cr to Ni, VASP's U, which acts on other orbitals than our DFT code's, gave the d states 1 to 9 points more of the valence edge, in one made the lowest empty state another band's, and moved the d states' centre up by up to 0.4 eV and the anion's p down by up to 0.6 in the five where those were compared, while another choice of orbitals often changes a share by 10 to 60% of itself."}, "notes": ["Our DFT code projects the states on free atoms' orbitals, made orthogonal by Löwdin's method, and our own script averages over energy, so counts and shares are approximate.", "A shell's centre is the mean energy of the middle 80% of its filled states, over all its element's atoms, and its marks are the means around their 10% and 90% points. Its count includes its share of the bonds, so a formally empty shell has one too.", "What a shell has below the lowest energy that is counted, as in the 2s bands of N, O and F, is left out, so its count can be short.", "In our tests against measurement (in arXiv:1505.05245 and arXiv:2007.11150), r²SCAN put the d states of Zn and Cd 1.6 to 3.2 eV too high.", "Energies are from the valence-band top, and states are counted down to −12 eV, or −17 for Zn 3d and Ge 4s. A shell may have gaps between its marks, so its centre is a mean and needn't be a level. Weight in a distant band can pull a mark far out, and the centre too.", "The U lowers the filled states of the shell that it acts on and raises the empty ones, so these figures depend on its size.", "The shares of the highest filled and the lowest empty state are means over any states that are degenerate with them. Those within 0.3 eV can differ, since a flatter band nearby can outweigh that state.", "The remaining notes are on the crystal's structure and ground state.", "In our tests on oxides, the gap in r²SCAN with a U missed measured ones by 0.5 eV on average, and was about as often too wide as too narrow.", "r²SCAN+U can choose the wrong magnetic order, or give one to a crystal that really has none."], "caution": "Some of these results are doubtful; see the notes after them.", "structure": {"cell": {"a": 6.015, "c": 8.236}, "sites": [["Zn", "4a", 0, 0.2494, 0], ["Fe", "4c", 0.2408, 0.2408, 0.375], ["Ge", "4b", 0.5, 0.2548, 0], ["O", "8d", 0.0408, 0.2731, 0.7471], ["O", "8d", 0.2725, 0.4812, 0.9813]], "relaxed_in": "r²SCAN+U (U = 2.5 eV on Fe)", "starting_structure": "a calculated one from the Open Quantum Materials Database"}, "values": {"filled_shells": {"Zn 3d": {"electrons_per_atom": 9.9, "centre_eV": -5.6, "lower_mark_eV": -6.7, "upper_mark_eV": -3.6}, "Fe 3d": {"electrons_per_atom": 6.2, "centre_eV": -3.46, "lower_mark_eV": -6.2, "upper_mark_eV": -0.5}, "Ge 4s": {"electrons_per_atom": 0.6, "centre_eV": -9.16, "lower_mark_eV": -9.8, "upper_mark_eV": -6.5}, "Ge 4p": {"electrons_per_atom": 0.9, "centre_eV": -6.3, "lower_mark_eV": -7.5, "upper_mark_eV": -3.7}, "O 2p": {"electrons_per_atom": 5.2, "centre_eV": -4.42, "lower_mark_eV": -7.6, "upper_mark_eV": -1.8}}, "shares_within_0.3_eV_of_the_valence_band_top_percent": {"Fe 3d": 86, "O 2p": 11, "Ge 4s": 1, "Ge 4p": 1, "the rest": 1}, "shares_within_0.3_eV_of_the_conduction_band_bottom_percent": {"Ge 4s": 14, "O 2p": 6, "Fe 3d": 2, "the rest": 77}, "shares_of_the_highest_filled_state_percent": {"Fe 3d": 83, "O 2p": 15, "the rest": 1}, "shares_of_the_lowest_empty_state_percent": {"Ge 4s": 14, "O 2p": 3, "Fe 3d": 1, "the rest": 82}}, "ground_state": {"method": "r²SCAN+U", "program": "our DFT code", "energy_above_hull_meV_per_atom": 28, "magnetic_order": "antiferromagnetic"}, "notes_on_the_results": {"notes": ["The rest of the states lies in shells that aren't named, such as most elements' outer s, or in no orbital, as between the atoms. At the conduction-band bottom it is so large that the named shells are a poor description. Most metals' empty p shells aren't projected on, so their neighbours' counts and shares take in part of that weight.", "The remaining notes are on the crystal's structure and ground state.", "The electrons with a U may settle in several states, and this is the lowest that a search found in this cell."]}, "run_times": {"this_property": ["Our DFT code, r²SCAN+U single point with density of states (28 atoms, 48 k-points, 567-point k-mesh for the density of states, spin-polarised): 2.1 min on 16 vCPUs (AMD EPYC)."]}}